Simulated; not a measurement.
{"formula": "Na2InNpCl8", "space_group": "P-1", "property": "effective masses", "method": {"name": "r²SCAN+rVV10 without spin–orbit coupling or phonons, as the bare bands' conductivity masses, averaged over each edge's carriers at 300 K", "program": "The DFT code and BoltzTraP2 26.3.1"}, "notes": ["A carrier's mass is the harmonic mean over directions.", "The distance to the next band is the least at one k-point, among the states within 0.1 eV of the edge.", "A density-of-states mass is that of one band with both spins which would hold as many carriers.", "The moments are held in their order, which a real crystal may have lost at 300 K. Another order, even of nearly the same energy, can halve or double a heavy mass.", "Values are capped at 50 mₑ. A heavier mass is only rough, and the interpolation's noise can make it far too light.", "In reality an actinide's 5f bands are much changed by spin–orbit coupling and by correlation, which are left out, so the figures for any edge that is made of them are only a rough guide.", "The remaining notes are on the crystal's structure and ground state.", "A partly filled 5f shell has several states in r²SCAN, and a calculation can end in one that is up to 0.1 eV per atom above the lowest, with another gap and another ranking of the magnetic orders.", "The ground state's moments on neptunium are the spins alone, without the orbital moments that spin–orbit coupling brings. The real moments on neptunium, and their order, may be quite different, or they may vanish.", "r²SCAN puts the filled 5f levels of neptunium too high and the empty ones too low, so the real gap may be much wider than r²SCAN's, as it was by 1.5 to 2 eV in our tests of three dioxides.", "With spin–orbit coupling a gap in r²SCAN+rVV10 is usually too narrow, so it needn't be nearer the real one than the gap without.", "r²SCAN+rVV10 can choose the wrong magnetic order, or give one to a crystal that really has none."], "caution": "Some of these results are doubtful; see the notes after them.", "values": {"electron_mass_mₑ": 0.72, "electron_masses_by_direction_mₑ": {"at 5° from c": 0.46, "at 7° from [110]": 0.72, "at 2° from [1−10]": 1.7}, "electron_density_of_states_mass_mₑ": 0.48, "effective_density_of_conduction_states_at_300_K_per_cm3": 8.4e+18, "conduction_bottom_at": "Γ", "distance_to_the_next_conduction_band_of_its_spin_eV": 0.61, "distance_to_the_conduction_bottom_of_the_other_spin_eV": 0.13, "hole_mass_mₑ": 38, "hole_masses_by_direction_mₑ": {"at 5° from [110]": 15, "at 19° from [101]": "over 50", "at 13° from [1−1−1]": "over 50"}, "hole_density_of_states_mass_mₑ": 10, "effective_density_of_valence_states_at_300_K_per_cm3": 7.9e+20, "valence_top_at": "Γ", "distance_to_the_next_valence_band_of_its_spin_eV": 0.13, "distance_to_the_valence_top_of_the_other_spin_eV": 2.51}, "structure": {"cell": {"a": 6.155, "b": 6.362, "c": 8.138, "alpha": 90.54, "beta": 90.76, "gamma": 92.35}, "sites": [["Na", "2i", 0.4998, 0.4979, 0.7583], ["In", "1a", 0, 0, 0], ["Np", "1b", 0, 0, 0.5], ["Cl", "2i", 0.2273, 0.8429, 0.7682], ["Cl", "2i", 0.235, 0.8528, 0.234], ["Cl", "2i", 0.2384, 0.3199, 0.9976], ["Cl", "2i", 0.262, 0.347, 0.4952]], "relaxed_in": "r²SCAN+rVV10", "starting_structure": "a calculated one from the Alexandria database"}, "ground_state": {"method": "r²SCAN+rVV10", "program": "dft", "energy_above_hull_meV_per_atom": 62, "magnetic_order": "ferromagnetic", "kind_of_order_is_decided_in_this_method": false}, "notes_on_the_results": {"notes": ["Holes, whose edge lies at Γ: 15.2 mₑ at 5° from [110], 120 at 19° from [101] and 220 at 13° from [1−1−1], with a harmonic mean of 38.2. Their density-of-states mass, that of one band with both spins which would hold as many carriers as all their valleys do, is 9.96 mₑ. At the edge's own wavevector, the next band of its spin lies 0.20 eV lower. Among the states within 0.1 eV of the edge, that vertical distance falls to about 0.13 eV. The other spin's edge lies about 2.51 eV lower.", "The gap of these bands, 1.17 eV, is well under HSE06's, 2.43, so their edges may be other states than the real ones, or have other shapes.", "The remaining notes are on the crystal's structure and ground state.", "The magnetic order is undecided, since the lowest states are too close to rank with confidence.", "The gap depends on the order: in r²SCAN+rVV10 and on the same k-points, another state, with opposed spins and no net moment, has a gap that is 0.07 eV wider."], "on_the_method": {"known_error": "We have no test on magnets or on bands as narrow as its holes', whose masses depend strongly on the functional, and whose real carriers often hop as small polarons."}}, "run_times": {"this_property": ["r²SCAN+rVV10 single point with band energies, 5 runs (12 atoms, 120 k-points, spin-polarised): from 3.4 min (bands at 270 k-points) to 7.6 min (bands at 289 k-points) on 16 vCPUs, summing to 27 min.", "BoltzTraP2, band interpolation and Boltzmann transport (12 atoms, 6 bands, 616 irreducible k-points): 7 s on 4 vCPUs (Intel Xeon).", "Together these used 7.3 vCPU-hours."]}}